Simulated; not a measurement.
{"formula": "Sr2TaNb4O9", "space_group": "P4/mmm", "property": "Bader charges", "method": {"name": "r²SCAN, with Bader's analysis of the density", "program": "our DFT code", "known_error": "In our tests on over 100 crystals, our DFT code's and VASP's mean charges of an element differed by 0.01 e in the median, and by about 0.3 e at most, in perchlorates, where our DFT code's match a calculation with all the electrons."}, "notes": ["Sites are numbered by element in the order of the structure's list, and are given only where an element's atoms differ by 0.05 e or more.", "A Bader charge is not an oxidation state: in a salt it's usually smaller, and in an alloy it also counts how the atoms share the space.", "Our own script averages the atoms' charges, and gives any maximum of the density on a bond between two like atoms of a non-metal or metalloid to those atoms.", "Electrons between the atoms, as in an electride, count as an atom's unless the density has a maximum there.", "The values leave out spin–orbit coupling."], "values": {"mean_charges_e": {"Sr": 1.66, "Ta": 2.84, "Nb": 1.5, "O": -1.35}, "charges_of_unlike_sites_e": {"Nb1": 1.24, "Nb2": 1.77, "O1": -1.32, "O2": -1.39, "O3": -1.35, "O4": -1.34}, "mean_basin_volumes_Å3": {"Sr": 16.9, "Ta": 9.6, "Nb": 12.3, "O": 12.7}}, "structure": {"cell": {"a": 4.147, "c": 12.057}, "sites": [["Sr", "2g", 0, 0, 0.1751], ["Ta", "1c", 0.5, 0.5, 0], ["Nb", "2e", 0, 0.5, 0.5], ["Nb", "2h", 0.5, 0.5, 0.3362], ["O", "1b", 0, 0, 0.5], ["O", "2f", 0, 0.5, 0], ["O", "2h", 0.5, 0.5, 0.1603], ["O", "4i", 0, 0.5, 0.3225]], "relaxed_in": "r²SCAN", "starting_structure": "a calculated one, made by putting other elements into a structure from the Materials Project or the Crystallography Open Database and relaxing it with the learned potential PET-OMat"}, "ground_state": {"method": "r²SCAN", "program": "our DFT code", "energy_above_hull_meV_per_atom": 8, "magnetic_order": "none"}, "run_times": {"this_property": ["Our DFT code, r²SCAN single point with Bader charges (16 atoms, 432 k-points): 40 s on 4 vCPUs (AMD EPYC)."]}}